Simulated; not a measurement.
{"formula": "TiOBr", "space_group": "Pmmn", "property": "magnetic order and moments", "units": {"net spin moment": "μB per formula unit", "spin moment of Ti": "μB"}, "notes": ["An atom's calculated moment is the spin within a sphere whose radius is about 0.4 of its shortest bond. That isn't what is measured: in an ionic crystal it leaves out part of the ion's spin, a tenth in one test. So no difference from a measured moment is worked out.", "The measured volume is a single paper's, mostly at room temperature, and other papers' can differ from it by 1 or 2%.", "A ground state's magnetic order is among collinear orders.", "A ground state's net spin moment is of the spins alone.", "A ground state's spin moment of Ti is of the spin within an atomic sphere.", "A hybrid's magnetic order is among a few collinear orders from r²SCAN's search.", "The starting structure is a measured one from the Crystallography Open Database, with 6 atoms in the primitive cell.", "The ground states with a U are in r²SCAN+U+rVV10 (U = 1.4 eV on Ti).", "Each ground state has the lowest of a few collinear magnetic orders, which needn't be the real crystal's.", "A method without structure_from relaxed the crystal itself. Its time sums all of its runs on this crystal, with any search of magnetic orders. A method with structure_from starts from that ground state, whose runs its time leaves out, and so does one with relaxed_again_from, which then relaxes the crystal by its own method. Runs on elements and free atoms, which many crystals share, are mostly left out too. Machines differ, so like runs' times can differ severalfold. K-points are counted before symmetry."], "notes_on_several_methods": [{"methods": ["BLYP", "revPBE", "RPBE", "BEEF-vdW", "vdW-DF2"], "note": "The ground state's runs didn't search the filling of the open d or f shell, so a state of lower energy, perhaps with a gap, may have been missed."}], "caution": "Some of these results are doubtful; see the notes after them.", "calculated": {"the local density approximation": [{"method": "LDA", "program": "our DFT code", "values": {"magnetic order": "none", "net spin moment": 0.0, "spin moment of Ti": 0.0}, "volume_above_measured_percent": -10.5, "vCPU_hours": 0.19, "longest_run": "Our DFT code, LDA relaxation (6 atoms, 144 k-points, spin-polarised, 11 steps): 19 s on 4 vCPUs (AMD EPYC)"}], "GGAs": [{"method": "BLYP", "program": "our DFT code", "qualified_as": {"net spin moment": "in its own antiferromagnetic order"}, "caution": "Some of these results are doubtful; see the notes after them.", "values": {"magnetic order": "antiferromagnetic", "net spin moment": 0.0, "spin moment of Ti": 0.63}, "volume_above_measured_percent": 81.7, "vCPU_hours": 1.7, "longest_run": "Our DFT code, BLYP relaxation (6 atoms, 336 k-points, 28 steps): 62 s on 4 vCPUs (AMD EPYC)", "notes_on_the_results": {"notes": ["The order that is lowest in the list has no final run to set against this one, so the pattern of the opposed spins is in doubt."]}}, {"method": "PBE", "program": "VASP 6.6.1", "qualified_as": {"magnetic order": "undecided"}, "caution": "Some of these results are doubtful; see the notes after them.", "values": {"magnetic order": "none", "net spin moment": 0.0, "spin moment of Ti": 0.0}, "volume_above_measured_percent": 12.7}, {"method": "PBE", "program": "our DFT code", "caution": "Some of these results are doubtful; see the notes after them.", "values": {"magnetic order": "none", "net spin moment": 0.0, "spin moment of Ti": 0.0}, "volume_above_measured_percent": 11.5, "vCPU_hours": 0.42, "longest_run": "Our DFT code, PBE relaxation (6 atoms, 704 k-points, spin-polarised, 9 steps): 43 s on 16 vCPUs (AMD EPYC)"}, {"method": "PBEsol", "program": "our DFT code", "values": {"magnetic order": "none", "net spin moment": 0.0, "spin moment of Ti": 0.0}, "volume_above_measured_percent": -2.8, "vCPU_hours": 0.22, "longest_run": "Our DFT code, PBEsol relaxation (6 atoms, 144 k-points, spin-polarised, 11 steps): 20 s on 4 vCPUs (AMD EPYC)"}, {"method": "PBEsol", "program": "VASP 6.6.1", "values": {"magnetic order": "none", "net spin moment": 0.0, "spin moment of Ti": 0.0}, "volume_above_measured_percent": -3.2}, {"method": "revPBE", "program": "our DFT code", "qualified_as": {"magnetic order": "with moments that are too faint to trust", "net spin moment": "in its own antiferromagnetic order"}, "caution": "Some of these results are doubtful; see the notes after them.", "values": {"magnetic order": "antiferromagnetic", "net spin moment": 0.0, "spin moment of Ti": 0.06}, "volume_above_measured_percent": 32.3, "vCPU_hours": 7.8, "longest_run": "Our DFT code, revPBE relaxation (24 atoms, 72 k-points, spin-polarised, 12 steps): 4.3 min on 16 vCPUs (Intel Xeon)", "notes_on_the_results": {"notes": ["Its relaxed structure has space group P-1."]}}, {"method": "RPBE", "program": "our DFT code", "qualified_as": {"magnetic order": "with moments that are too faint to trust", "net spin moment": "in its own antiferromagnetic order"}, "caution": "Some of these results are doubtful; see the notes after them.", "values": {"magnetic order": "antiferromagnetic", "net spin moment": 0.0, "spin moment of Ti": 0.07}, "volume_above_measured_percent": 22.6, "vCPU_hours": 3.7, "longest_run": "Our DFT code, RPBE relaxation (24 atoms, 81 k-points, spin-polarised, 19 steps): 2.8 min on 16 vCPUs (Intel Xeon)"}], "GGAs with dispersion forces": [{"method": "BEEF-vdW", "program": "VASP 6.6.1", "values": {"magnetic order": "ferromagnetic", "net spin moment": 1.0, "spin moment of Ti": 0.68}, "volume_above_measured_percent": 7.7}, {"method": "optB86b-vdW", "program": "VASP 6.6.1", "values": {"magnetic order": "none", "net spin moment": 0.0, "spin moment of Ti": 0.0}, "volume_above_measured_percent": -4.7}, {"method": "optB88-vdW", "program": "VASP 6.6.1", "values": {"magnetic order": "none", "net spin moment": 0.0, "spin moment of Ti": 0.0}, "volume_above_measured_percent": -3.4}, {"method": "PBE+D3", "program": "our DFT code", "values": {"magnetic order": "none", "net spin moment": 0.0, "spin moment of Ti": 0.0}, "volume_above_measured_percent": -5.6, "vCPU_hours": 0.2, "longest_run": "Our DFT code, PBE+D3 relaxation (6 atoms, 144 k-points, spin-polarised, 10 steps): 13 s on 4 vCPUs (AMD EPYC)"}, {"method": "rev-vdW-DF2", "program": "VASP 6.6.1", "values": {"magnetic order": "none", "net spin moment": 0.0, "spin moment of Ti": 0.0}, "volume_above_measured_percent": -4.4}, {"method": "revPBE+D3", "program": "our DFT code", "values": {"magnetic order": "none", "net spin moment": 0.0, "spin moment of Ti": 0.0}, "volume_above_measured_percent": -7.9, "vCPU_hours": 0.2, "longest_run": "Our DFT code, revPBE+D3 relaxation (6 atoms, 336 k-points, 12 steps): 19 s on 4 vCPUs (AMD EPYC)"}, {"method": "rVV10", "program": "VASP 6.6.1", "values": {"magnetic order": "none", "net spin moment": 0.0, "spin moment of Ti": 0.0}, "volume_above_measured_percent": -2.4}, {"method": "vdW-DF-cx", "program": "VASP 6.6.1", "values": {"magnetic order": "none", "net spin moment": 0.0, "spin moment of Ti": 0.0}, "volume_above_measured_percent": -5.2}, {"method": "vdW-DF2", "program": "VASP 6.6.1", "qualified_as": {"magnetic order": "undecided", "net spin moment": "in its own antiferromagnetic order"}, "values": {"magnetic order": "antiferromagnetic", "net spin moment": 0.0, "spin moment of Ti": 0.64}, "volume_above_measured_percent": 7.8}, {"method": "vdW-DF3-opt2", "program": "VASP 6.6.1", "values": {"magnetic order": "none", "net spin moment": 0.0, "spin moment of Ti": 0.0}, "volume_above_measured_percent": -5.4}], "meta-GGAs": [{"method": "LAK", "program": "VASP 6.6.1", "qualified_as": {"net spin moment": "in its own antiferromagnetic order"}, "values": {"magnetic order": "antiferromagnetic", "net spin moment": 0.0, "spin moment of Ti": 0.68}, "volume_above_measured_percent": 3.4}, {"method": "MS2", "program": "VASP 6.6.1", "qualified_as": {"net spin moment": "in its own antiferromagnetic order"}, "values": {"magnetic order": "antiferromagnetic", "net spin moment": 0.0, "spin moment of Ti": 0.67}, "volume_above_measured_percent": 5.9}, {"method": "revTPSS", "program": "VASP 6.6.1", "caution": "Some of these results are doubtful; see the notes after them.", "values": {"magnetic order": "none", "net spin moment": 0.0, "spin moment of Ti": 0.0}, "volume_above_measured_percent": 19.6}, {"method": "r²SCAN", "program": "our DFT code", "qualified_as": {"net spin moment": "in its own antiferromagnetic order"}, "values": {"magnetic order": "antiferromagnetic", "net spin moment": 0.0, "spin moment of Ti": 0.66}, "volume_above_measured_percent": 3.4, "vCPU_hours": 1.9, "longest_run": "Our DFT code, r²SCAN relaxation (12 atoms, 360 k-points, spin-polarised, 6 steps): 57 s on 16 vCPUs (Intel Xeon)"}, {"method": "r²SCAN", "program": "VASP 6.6.1", "qualified_as": {"net spin moment": "in its own antiferromagnetic order"}, "values": {"magnetic order": "antiferromagnetic", "net spin moment": 0.0, "spin moment of Ti": 0.66}, "volume_above_measured_percent": 3.3}, {"method": "r²SCAN+D3", "program": "our DFT code", "qualified_as": {"net spin moment": "in its own antiferromagnetic order"}, "values": {"magnetic order": "antiferromagnetic", "net spin moment": 0.0, "spin moment of Ti": 0.65}, "volume_above_measured_percent": -1.0, "vCPU_hours": 1.8, "longest_run": "Our DFT code, r²SCAN+D3 single point with band energies (12 atoms, 400 k-points, bands at 169 k-points, spin-polarised): 30 s on 16 vCPUs (AMD EPYC)"}, {"method": "r²SCAN+D4", "program": "our DFT code", "qualified_as": {"net spin moment": "in its own antiferromagnetic order"}, "values": {"magnetic order": "antiferromagnetic", "net spin moment": 0.0, "spin moment of Ti": 0.66}, "volume_above_measured_percent": 0.5, "vCPU_hours": 2.4, "longest_run": "Our DFT code, r²SCAN+D4 single point with band energies (12 atoms, 400 k-points, bands at 181 k-points, spin-polarised): 70 s on 16 vCPUs (Intel Xeon)"}, {"method": "r²SCAN+rVV10", "program": "our DFT code", "qualified_as": {"net spin moment": "in its own antiferromagnetic order"}, "values": {"magnetic order": "antiferromagnetic", "net spin moment": 0.0, "spin moment of Ti": 0.65}, "volume_above_measured_percent": -0.9, "vCPU_hours": 1.8, "longest_run": "Our DFT code, r²SCAN+rVV10 single point with band energies (12 atoms, 396 k-points, bands at 169 k-points, spin-polarised): 34 s on 16 vCPUs (Intel Xeon)"}, {"method": "SCAN", "program": "VASP 6.6.1", "qualified_as": {"net spin moment": "in its own antiferromagnetic order"}, "values": {"magnetic order": "antiferromagnetic", "net spin moment": 0.0, "spin moment of Ti": 0.66}, "volume_above_measured_percent": 2.7}], "functionals with a Hubbard U": [{"method": "r²SCAN+U+rVV10", "program": "our DFT code", "qualified_as": {"net spin moment": "in its own antiferromagnetic order"}, "values": {"magnetic order": "antiferromagnetic", "net spin moment": 0.0, "spin moment of Ti": 0.68}, "volume_above_measured_percent": 0.5, "vCPU_hours": 1.4, "longest_run": "Our DFT code, r²SCAN+U+rVV10 search for the lowest filling of the orbitals (6 atoms, 30 k-points, spin-polarised, light settings): 1.7 min on 4 vCPUs (AMD EPYC)"}, {"method": "PBEsol with its own U and V", "program": "our DFT code", "structure_from": "r²SCAN+U+rVV10", "calculation": "linear response for U and V", "magnetic_order_of_its_ground_state": "antiferromagnetic", "values": {"spin moment of Ti": 0.69}, "vCPU_hours": 1.3, "longest_run": "Our DFT code, PBEsol+U+V self-consistent Hubbard parameters by DFPT with ground states and bands (12 atoms, 8 k-points, 8-point q-mesh, spin-polarised): 4.9 min on 16 vCPUs (AMD EPYC)"}, {"method": "r²SCAN with its own U and V", "program": "our DFT code", "structure_from": "r²SCAN+U+rVV10", "calculation": "linear response for U and V in r²SCAN", "magnetic_order_of_its_ground_state": "antiferromagnetic", "values": {"spin moment of Ti": 0.71}, "vCPU_hours": 13, "longest_run": "Our DFT code, r²SCAN+U+V self-consistent Hubbard parameters by finite-difference linear response in the cell and a supercell, with ground states and bands (96 atoms, 2 k-points, spin-polarised): 24 min on 32 vCPUs (AMD EPYC)"}], "hybrid functionals": [{"method": "B3LYP", "program": "our DFT code", "qualified_as": {"magnetic order": "undecided", "net spin moment": "in its own antiferromagnetic order"}, "caution": "Some of these results are doubtful; see the notes after them.", "values": {"magnetic order": "antiferromagnetic", "net spin moment": 0.0, "spin moment of Ti": 0.69}, "volume_above_measured_percent": 57.5, "vCPU_hours": 8.2, "longest_run": "Our DFT code, B3LYP relaxation (12 atoms, 54 k-points, spin-polarised, 18 steps): 12 min on 16 vCPUs (Intel Xeon)"}, {"method": "HSE06", "program": "our DFT code", "qualified_as": {"magnetic order": "undecided", "net spin moment": "in its own antiferromagnetic order"}, "values": {"magnetic order": "antiferromagnetic", "net spin moment": 0.0, "spin moment of Ti": 0.68}, "volume_above_measured_percent": 11.9, "vCPU_hours": 5.4, "longest_run": "Our DFT code, HSE06 relaxation (12 atoms, 54 k-points, spin-polarised, 9 steps): 3.6 min on 16 vCPUs (AMD EPYC)"}, {"method": "HSE06+D3", "program": "our DFT code", "qualified_as": {"net spin moment": "in its own antiferromagnetic order"}, "values": {"magnetic order": "antiferromagnetic", "net spin moment": 0.0, "spin moment of Ti": 0.67}, "volume_above_measured_percent": -3.7, "vCPU_hours": 4.2, "longest_run": "Our DFT code, HSE06+D3 single point (12 atoms, 54 k-points, spin-polarised): 2.5 min on 16 vCPUs (Intel Xeon)"}, {"method": "HSEsol", "program": "our DFT code", "qualified_as": {"net spin moment": "in its own antiferromagnetic order"}, "values": {"magnetic order": "antiferromagnetic", "net spin moment": 0.0, "spin moment of Ti": 0.67}, "volume_above_measured_percent": 1.9, "vCPU_hours": 9.8, "longest_run": "Our DFT code, HSEsol relaxation (12 atoms, 54 k-points, spin-polarised, 6 steps): 14 min on 16 vCPUs (Intel Xeon)"}, {"method": "PBE0", "program": "our DFT code", "qualified_as": {"magnetic order": "undecided", "net spin moment": "in its own antiferromagnetic order"}, "values": {"magnetic order": "antiferromagnetic", "net spin moment": 0.0, "spin moment of Ti": 0.68}, "volume_above_measured_percent": 11.6, "vCPU_hours": 6.2, "longest_run": "Our DFT code, PBE0 relaxation (12 atoms, 54 k-points, spin-polarised, 11 steps): 4.8 min on 16 vCPUs (AMD EPYC)"}, {"method": "r²SCAN0", "program": "our DFT code", "qualified_as": {"net spin moment": "in its own antiferromagnetic order"}, "values": {"magnetic order": "antiferromagnetic", "net spin moment": 0.0, "spin moment of Ti": 0.69}, "volume_above_measured_percent": 3.2, "vCPU_hours": 5.3, "longest_run": "Our DFT code, r²SCAN0 single point (12 atoms, 54 k-points, spin-polarised): 3.4 min on 16 vCPUs (AMD EPYC)"}, {"method": "r²SCANh", "program": "our DFT code", "qualified_as": {"net spin moment": "in its own antiferromagnetic order"}, "values": {"magnetic order": "antiferromagnetic", "net spin moment": 0.0, "spin moment of Ti": 0.68}, "volume_above_measured_percent": 3.4, "vCPU_hours": 4.9, "longest_run": "Our DFT code, r²SCANh single point (12 atoms, 54 k-points, spin-polarised): 3.9 min on 16 vCPUs (AMD EPYC)"}]}, "without_a_value": [{"methods": ["AM05 in VASP", "r²SCAN in ABINIT"], "why": "It gave no result. The electrons did not reach self-consistency."}, {"methods": ["r²SCAN-L in VASP"], "why": "Our set-up doesn't run it."}, {"methods": ["OFR2 in VASP"], "why": "Our set-up doesn't run it."}], "notes_on_the_results": {"notes_on_several_methods": [{"methods": ["BLYP", "PBE", "RPBE", "revTPSS", "B3LYP"], "note": "Its relaxation moved far from the starting structure, so its bonding may differ from the real crystal's."}, {"methods": ["BLYP", "revPBE", "RPBE", "B3LYP"], "note": "Its layers, chains or molecules are all but unbound in this functional, so its volume probably depends on where the relaxation stopped."}]}}